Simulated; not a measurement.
{"formula": "AgPbAsS3", "space_group": "P2_1/c", "property": "point defect", "of": {"defect": "Pb on Ag's site"}, "method": {"name": "r²SCAN supercell at one k-point, searched from several starting structures in PBEsol, corrected for its size, and set against HSE06's band edges", "program": "VASP 6.6.1, with our DFT code for the band edges and the permittivity, and pydefect 0.10.1 for the correction"}, "notes": ["Charges from +3 to +1 were calculated, in a supercell of 48 atoms whose images lie 9.6 Å apart. There, at one mean-value k-point, away from Γ, VASP relaxed ten defect structures with PBEsol, and then, with r²SCAN, the best at each charge that the defect held. A relaxation stops, often at its first step in the second functional, once it is predicted to gain under 4 meV more in the first or 8 meV in the second, and that gain is counted. One that runs out of steps may have up to 50 meV left. The size correction (after Kumagai and Oba) uses a static permittivity of 19 to 32 by axis.", "The band edges are HSE06's, by our DFT code, 2.1 eV apart. Aligned by the mean electrostatic potential, HSE06's valence-band top lies 0.37 eV below r²SCAN's, and its conduction-band bottom 0.14 eV above r²SCAN's, whose gap is 1.58 eV with the supercell's settings. These values leave out spin–orbit coupling, which narrows the ground state's gap by 0.20 eV. Unless it is said below, a deep level stays put while those edges move, so its depth changes by that edge's shift.", "Only the nearest neighbours are listed, so longer bonds may be left out.", "The remaining notes are on the crystal's structure and ground state.", "r²SCAN puts Cu's and Ag's filled d levels too high, so such a compound's gap is typically 0.6 to 1.1 eV too narrow, and can close.", "With spin–orbit coupling a gap in r²SCAN is usually too narrow, so it needn't be nearer the real one than the gap without."], "caution": "Some of these results are doubtful; see the notes after them.", "structure": {"cell": {"a": 6.045, "b": 12.667, "c": 7.417, "beta": 90.12}, "sites": [["Ag", "4e", 0.1931, 0.2367, 0.3909], ["Pb", "4e", 0.2581, 0.5877, 0.3393], ["As", "4e", 0.2729, 0.5937, 0.8488], ["S", "4e", 0.0958, 0.1277, 0.6556], ["S", "4e", 0.2794, 0.0497, 0.1636], ["S", "4e", 0.381, 0.7159, 0.6434]], "relaxed_in": "r²SCAN", "starting_structure": "a measured one from the Crystallography Open Database"}, "values": {"stable_charges": null, "transition_levels": null, "formation_energy_with_fermi_level_at_valence_band_top_eV": null, "formation_energy_with_fermi_level_in_mid_gap_eV": null}, "ground_state": {"method": "r²SCAN", "program": "our DFT code", "energy_above_hull_meV_per_atom": 0, "magnetic_order": "none"}, "notes_on_the_results": {"notes": ["The defect's levels aren't settled, since at a charge of +3 the whole cell rearranged. Started from the same rearrangement, the perfect supercell gains nothing that matters in PBEsol, so the rearrangement is the defect's own, and reaches too far for this cell.", "The study goes on without counting those runs of the defect, so none of the numbers below is settled. That leaves no calculated state at a charge of +3, though one there may be stable. It may lie far lower, so any formation energy below may be far too high, and any charge beyond those that were calculated is a guess. As the Fermi level rises through the gap, the defect's charge goes from +1 to 0. (+1/0) isn't settled: at a charge of 0, the search for a trapped electron found only one that has at most a quarter of its orbital on any one atom, and whose depth this method can't give. Such a carrier can still be a small polaron that one atom shares with its neighbours. By r²SCAN or r²SCAN+rVV10, with the self-interaction taken out, most that we examined had over two thirds of their orbital on seven atoms. It isn't known whether the defect can turn negative.", "At a charge of +1, it has 6 S at 2.82 to 3.23 Å, where Ag had 5 S at 2.47 to 3.42 Å, and lies 0.3 Å off the site.", "Formation energy, not settled: 0.72 eV with the Fermi level in mid-gap (−0.33 eV at the valence-band top and 1.75 eV or less at the conduction-band bottom), under the conditions of growth that favour the defect most, with chemical potentials, counted from the elements at 0 K, of −0.99 eV for Pb and −0.07 eV for Ag, in equilibrium with solid As₄S₄ from the Materials Project and solid PbS from the Materials Project. Under the conditions that favour it least, it costs 0.19 eV more. Where the energy is below zero, the defect would form until it had moved the Fermi level.", "At a charge of +3 at least one starting structure didn't settle, or rearranged the whole cell, and is left out.", "These further numbers aren't settled. At a charge of 0 the search for a trapped electron found one that is bound by 0.49 eV, but only 18% of it lies on its leading atom. The distortion that traps the electron costs 0.56 eV, so that its light would peak at 1.03 eV.", "The remaining notes are on the crystal's structure and ground state.", "The ground state's band edges weren't searched for again with spin–orbit coupling, so its gap with that may be too wide."], "on_the_method": {"known_error": "This sort of defect wasn't checked systematically, but donors' levels deeper than 0.1 eV were 0.4 eV from measured ones on average, and anion vacancies' 0.6 eV; formation energies were 0.5 eV off for Schottky and Frenkel pairs, nearly all in halides, and a like calculation of neutral oxygen vacancies was 0.8 eV off."}}, "run_times": {"this_property": ["Our DFT code, r²SCAN single point (24 atoms, 18 k-points): 18 s on 4 vCPUs (Intel Xeon).", "Our DFT code, HSE06 single point with band energies (24 atoms, 18 k-points, bands at 3 k-points): 1.7 min on 32 vCPUs (Intel Xeon).", "Our DFT code, r²SCAN single point with band energies (24 atoms, 32 k-points, bands at 4 k-points): 9 s on 16 vCPUs (Intel Xeon).", "Our DFT code, r²SCAN DFPT Γ-point phonons, permittivity and Born charges with their ground state (24 atoms, 36 k-points, further k-points of its own for the field's response): 3.0 min on 16 vCPUs (Intel Xeon).", "pydefect, finite-size charge corrections, 14 runs: 2 to 4 s each on 4 vCPUs, summing to 31 s.", "Its runs, timed or not, include those on the perfect crystal, and any on an element, but not those behind its hull of competing phases."]}}